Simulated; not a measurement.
{"formula": "ScMg2Zr", "space_group": "P4/mmm", "property": "electric field gradients and quadrupole couplings", "method": {"name": "r²SCAN", "program": "dft", "known_error": "In our tests on 74 crystals, none a known magnet or with a U, 83 quadrupole couplings lay typically 10% from the measured ones, but small ones can be far off, and in four salts with nearly degenerate d orbitals Fe's Mössbauer splittings were mostly 1.6 to 3 times too large."}, "notes": ["The gradients are for atoms at rest. Vzz is the tensor's principal value of largest size. A coupling is the size of eQVzz/h, for the isotope's tabulated quadrupole moment Q (Stone, IAEA, INDC(NDS)-0833, 2021).", "The gradients are those of the magnetic state, whose order, uneven filling of the orbitals or slight distortion can give a site a gradient or an asymmetry that the structure's symmetry forbids. Where it makes a site's atoms differ, the largest is given. An NQR line leaves out the hyperfine field of that order, which would split it."], "caution": "Some of these results are doubtful; see the notes after them.", "values": {"sites": {"Sc": {"Vzz_1e21_V_per_m2": -0.76, "asymmetry": 0.0, "Vzz_axis": "along c", "isotope": "45Sc", "quadrupole_coupling_size_MHz": 4.06, "highest_NQR_line_MHz": 0.87}, "Mg": {"Vzz_1e21_V_per_m2": -0.06, "asymmetry": 0.0, "isotope": "25Mg", "quadrupole_coupling_size_MHz": 0.292, "highest_NQR_line_MHz": 0.088}, "Zr": {"Vzz_1e21_V_per_m2": 1.73, "asymmetry": 0.0, "isotope": "91Zr", "quadrupole_coupling_size_MHz": 7.37, "highest_NQR_line_MHz": 2.21}}}, "structure": {"cell": {"a": 3.483, "c": 7.422}, "sites": [["Sc", "1a", 0, 0, 0], ["Mg", "2h", 0.5, 0.5, 0.2505], ["Zr", "1b", 0, 0, 0.5]], "relaxed_in": "r²SCAN", "starting_structure": "a calculated one from the Alexandria database"}, "ground_state": {"method": "r²SCAN", "program": "dft", "energy_above_hull_meV_per_atom": 84, "magnetic_order": "ferromagnetic", "kind_of_order_is_decided_in_this_method": false}, "notes_on_the_results": {"notes": ["At Mg and Zr, a coarser mesh of k-points may change the gradient by up to a quarter, or by 0.04 × 10²¹ V/m² where it is small.", "The remaining notes are on the crystal's structure and ground state.", "The crystal lies 84 meV per atom above another structure of this formula, one from Alexandria in space group P4mm.", "The magnetic order is undecided, since the lowest states are too close to rank with confidence. DFT often gives a metal weak moments that the real one lacks, so this one's may not be real."]}, "run_times": {"this_property": ["r²SCAN single point with electric field gradients, 2 runs (4 atoms, spin-polarised): 41 s (4,536 k-points) and 87 s (11,264 k-points) on 16 vCPUs (Intel Xeon)."]}}